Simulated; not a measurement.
{"formula": "Y3Hf3CoTe2", "space_group": "P-62m", "property": "relaxed structure and formation energy", "method": {"name": "r²SCAN", "program": "dft", "known_error": "On compounds other than oxides and halides in our tests, it missed measured formation enthalpies by 0.06 eV per atom and volumes by 1.6% on average. Its competing phases and elements may have used any of our builds. Put on one zero, their energies agreed within 0.13 meV per atom in nine of ten, but about one magnetic run in fifty ended in another state."}, "notes": ["A learned potential took the relaxation's first steps, and DFT finished it. No distortion of lower symmetry was looked for, except any that an order of spins or orbitals brings, so the crystal may be unstable against one.", "The values with spin–orbit coupling rest on a further run, with no atom moved. All the others leave it out.", "The hull is built from a list of measured and predicted phases of these elements, in the same method. Most of those were relaxed by a learned potential and then loosely by DFT, which in a few left the potential's cell as it was.", "In our tests the cohesive energies of 22 transition metals missed by 0.4 eV per atom on average, and a compound carries its elements' errors in proportion.", "The states at the Fermi level are averaged over about 0.1 eV.", "Our list of phases has no other structure of this formula, so none was compared."], "values": {"formation_energy_eV_per_atom": -0.672, "energy_above_hull_meV_per_atom": 117, "cohesive_energy_eV_per_atom": 5.2, "band_gap_eV": 0.0, "states_at_fermi_level_per_eV_per_atom": 0.78, "unenhanced_sommerfeld_coefficient_mJ_per_K2_per_mol_of_atoms": 1.84, "density_g_per_cm3": 8.68, "volume_Å3_per_atom": 23.74, "magnetic_order": "none", "list_of_orders": [{"order": "parallel spins (0.4 μB on Co)", "energy_meV_per_magnetic_atom": -6.8}, {"order": "spins opposed in none of the Co–Co pairs at 3.92 Å and 2/3 at 7.94 Å (0.4 μB on Co)", "energy_meV_per_magnetic_atom": -4.8}, {"order": "no moments", "energy_meV_per_magnetic_atom": 0}], "formation_energy_with_spin_orbit_eV_per_atom": -0.668, "band_gap_with_spin_orbit_eV": 0.0, "states_at_fermi_level_with_spin_orbit_per_eV_per_atom": 0.79, "dimensions_of_bonding": 3, "is_polar": false, "nearest_neighbours_Å": {"Hf–Co": 2.62, "Y–Te": 3.13}, "neighbours": {"Y": "4 Te at 3.13 Å, 1 Co at 3.13 Å and 6 Hf (4 at 3.35 and 2 at 3.64 Å)", "Hf": "2 Co at 2.62 Å (97° apart), 2 Hf at 3.00 Å, 2 Te at 3.20 Å and 6 Y (4 at 3.35 and 2 at 3.64 Å)", "Co": "6 Hf at 2.62 Å and 3 Y at 3.13 Å", "Te": "6 Y at 3.13 Å and 3 Hf at 3.20 Å"}, "shortest_distances_of_other_pairs_Å": {"Y–Y": 3.92, "Co–Co": 3.92}, "lowest_mixture_of_other_formulas": [{"formula": "Y3Te2", "space_group": "Pnma", "share_of_atoms": 0.556, "formation_energy_eV_per_atom": -1.254, "structure_is_from": "Alexandria"}, {"formula": "HfCo", "space_group": "Pm-3m", "share_of_atoms": 0.222, "formation_energy_eV_per_atom": -0.412, "structure_is_from": "the Materials Project"}, {"formula": "Hf", "share_of_atoms": 0.222}], "energy_above_that_mixture_meV_per_atom": 117}, "structure": {"cell": {"a": 7.935, "c": 3.918}, "sites": [["Y", "3f", 0.3947, 0, 0], ["Hf", "3g", 0.7816, 0, 0.5], ["Co", "1a", 0, 0, 0], ["Te", "2d", "1/3", "2/3", 0.5]], "relaxed_in": "r²SCAN", "before_relaxation": {"source": "a calculated one from the Open Quantum Materials Database", "space_group": "P-62m", "cell": {"a": 8.007, "c": 3.816}, "sites": [["Y", "3f", 0.3977, 0, 0], ["Hf", "3g", 0.7756, 0, 0.5], ["Co", "1a", 0, 0, 0], ["Te", "2d", "1/3", "2/3", 0.5]]}}, "notes_on_the_results": {"notes": ["Through its 4 Te, Y shares edges with 6 Y, and corners with 8 Y (Y–Te–Y 134°). That count leaves out Hf and Co.", "The formation energy is relative to hcp Y (ferromagnetic in r²SCAN, unlike the real metal; the moments lower that metal by about 40 meV per Y atom), hcp Hf, ferromagnetic fcc Co (lower in r²SCAN than its usual form) and trigonal Te.", "This is the lowest state found from six collinear starts. The list's distances and energies, per Co, are from rougher runs with fewer k-points, on the structure relaxed from parallel spins. With the two compared states relaxed and with the full k-points, the lowest of them loses its moments."]}, "run_times": {"relaxation_and_ground_state": ["The learned potential PET-OMat, first guess at the structure, which DFT may not use (9 atoms): 14 s on 4 vCPUs (AMD EPYC).", "r²SCAN single point, 10 runs (9 atoms): from 17 s (225 k-points, light settings) to 59 s (225 k-points, spin-polarised, light settings) on 4 vCPUs (Intel Xeon), summing to 5.7 min.", "r²SCAN single point, 9 runs (spin-polarised): from 24 s (9 atoms, 637 k-points) to 2.4 min (18 atoms, 312 k-points) on 16 vCPUs, summing to 12 min.", "r²SCAN relaxation, 2 runs (9 atoms, 250 k-points, spin-polarised, 7 steps): 26 to 33 s each on 16 vCPUs (AMD EPYC).", "r²SCAN single point with band energies (9 atoms, 250 k-points, bands at 128 k-points): 10 s on 16 vCPUs (AMD EPYC).", "r²SCAN single point with density of states (9 atoms, 128 k-points, 1,024-point k-mesh for the density of states): 55 s on 4 vCPUs (Intel Xeon).", "r²SCAN+SOC single point with density of states (9 atoms, 128 k-points, 1,024-point k-mesh for the density of states): 32 s on 16 vCPUs (AMD EPYC).", "Together these used 4.0 vCPU-hours."]}}